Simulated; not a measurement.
{"formula": "PaTaVO6", "space_group": "P-31c", "property": "magnetic ground state among collinear orders", "method": {"name": "r²SCAN+U (U = 1 eV on V)", "program": "dft", "known_error": "On oxides and halides with a U in our tests, it told rightly whether a magnet has a net moment or is an antiferromagnet in 158 of 184, missed measured ordered moments by 0.3 μB on average, and gave an order to 10 of 11 that really have none."}, "notes": ["The moments are spins alone, and a site's is that within a sphere whose radius is about 0.4 of its atom's shortest bond.", "The values with spin–orbit coupling rest on a further run, with no atom moved and the spins started along c. All the others leave it out.", "Few compounds of Pa have been made, so a missing competing phase is likelier than usual.", "In our tests on oxides, the gap in r²SCAN with a U missed measured ones by 0.5 eV on average, and was about as often too wide as too narrow."], "caution": "Some of these results are doubtful; see the notes after them.", "structure": {"cell": {"a": 5.535, "c": 8.711}, "sites": [["Pa", "2c", "1/3", "2/3", 0.25], ["Ta", "2d", "2/3", "1/3", 0.25], ["V", "2b", 0, 0, 0], ["O", "12i", 0.0265, 0.3594, 0.6309]], "relaxed_in": "r²SCAN+U (U = 1 eV on V)", "starting_structure": "a calculated one from the Alexandria database"}, "values": {"magnetic_order": "antiferromagnetic", "kind_of_order_is_decided_in_this_method": true, "net_moment_μB_per_formula_unit": 0.0, "site_moments_μB": {"V": [2.32, -2.32]}, "with_spin_orbit": {"sizes_of_spin_moments_μB": {"V": 2.32}}, "without_it_on_the_same_k_points": {"sizes_of_spin_moments_μB": {"V": 2.32}}, "list_of_orders": [{"order": "spins opposed in all of the V–V pairs at 4.36 Å and 2/3 at 5.53 Å", "energy_meV_per_magnetic_atom": -1.1}, {"order": "the ground state's order (spins opposed in all of the V–V pairs at 4.36 Å and none at 5.53 Å)", "energy_meV_per_magnetic_atom": -0.9}, {"order": "spins opposed in half of the V–V pairs at 4.36 Å and none at 5.53 Å", "energy_meV_per_magnetic_atom": -0.5}, {"order": "spins opposed in half of the V–V pairs at 4.36 Å and 2/3 at 5.53 Å", "energy_meV_per_magnetic_atom": -0.2}, {"order": "parallel spins", "energy_meV_per_magnetic_atom": 0}]}, "ground_state": {"method": "r²SCAN+U", "program": "dft", "energy_above_hull_meV_per_atom": 160}, "notes_on_the_results": {"notes": ["By their coarse meshes of k-points, the list's energies can be several meV off.", "Spins are opposed in all of the V–V pairs at 4.36 Å and in none at 5.53 Å. The spins form alternating (001) layers, 4.4 Å apart.", "This is the lowest state found from eight collinear starts. The list's distances and energies, per V, are from rougher runs with fewer k-points, on the structure relaxed from parallel spins. With the full k-points, and relaxed only where that promised a gain, this state lies 0.9 meV per V below parallel spins. Relaxing this order promised next to no gain, so its structure is the one to which the parallel start relaxed. The order that is lowest in the list has no final run to set against this one, so the pattern of the opposed spins is in doubt. The list leaves out further states, from +0.9 up."]}}